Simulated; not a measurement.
{"formula": "La2Pt4Zn3Al", "space_group": "P-4m2", "property": "electric field gradients and quadrupole couplings", "method": {"name": "r²SCAN", "program": "dft", "known_error": "These runs use's own PAW data, which differ from the ground state's."}, "notes": ["The gradients are for atoms at rest. Vzz is the tensor's principal value of largest size. A coupling is the size of eQVzz/h, for the isotope's tabulated quadrupole moment Q (Stone, IAEA, INDC(NDS)-0833, 2021). A site's number counts its element's sites in the structure's order.", "Spin–orbit coupling is left out, which can move the gradients at and beside Pt. In our tests it moved some heavy elements' by next to nothing, and Bi's in Bi₂Se₃ by over half."], "caution": "Some of these results are doubtful; see the notes after them.", "values": {"sites": {"La": {"Vzz_1e21_V_per_m2": -2.14, "asymmetry": 0.76, "isotope": "139La", "quadrupole_coupling_size_MHz": 10.7, "highest_NQR_line_MHz": 2.15}, "Pt1": {"Vzz_1e21_V_per_m2": 19.1, "asymmetry": 0.0, "Vzz_axis": "along c"}, "Pt2": {"Vzz_1e21_V_per_m2": 16.6, "asymmetry": 0.0, "Vzz_axis": "along c"}, "Pt3": {"Vzz_1e21_V_per_m2": -14.0, "asymmetry": 0.75, "Vzz_axis": "along c (towards a neighbouring Zn)"}, "Zn1": {"Vzz_1e21_V_per_m2": 1.2, "asymmetry": 0.0, "isotope": "67Zn", "quadrupole_coupling_size_MHz": 3.55, "highest_NQR_line_MHz": 1.07}, "Zn2": {"Vzz_1e21_V_per_m2": -5.12, "asymmetry": 0.06, "isotope": "67Zn", "quadrupole_coupling_size_MHz": 15.1, "highest_NQR_line_MHz": 4.53}, "Al": {"Vzz_1e21_V_per_m2": -0.84, "asymmetry": 0.0, "isotope": "27Al", "quadrupole_coupling_size_MHz": 2.98, "highest_NQR_line_MHz": 0.894}}}, "structure": {"cell": {"a": 4.25, "c": 10.65}, "sites": [["La", "2g", 0, 0.5, 0.2422], ["Pt", "1a", 0, 0, 0], ["Pt", "1b", 0.5, 0.5, 0], ["Pt", "2g", 0, 0.5, 0.6322], ["Zn", "1c", 0.5, 0.5, 0.5], ["Zn", "2g", 0, 0.5, 0.8698], ["Al", "1d", 0, 0, 0.5]], "relaxed_in": "r²SCAN", "starting_structure": "a calculated one from the Alexandria database"}, "ground_state": {"method": "r²SCAN", "program": "dft", "energy_above_hull_meV_per_atom": 30, "magnetic_order": "none"}, "notes_on_the_results": {"notes": ["By Löwdin's projections in the DFT code, Pt1's d orbitals hold 9.19 electrons, and dxy + dx²−y² − (dxz + dyz)/2 − dz² is −0.03, with z along the axis of Vzz; Pt2's d orbitals hold 9.19 electrons, and dxy + dx²−y² − (dxz + dyz)/2 − dz² is −0.04, with z along the axis of Vzz; Pt3's d orbitals hold 9.17 electrons, and dxy + dx²−y² − (dxz + dyz)/2 − dz² is −0.01, with z along the axis of Vzz. These counts move charge from anions to cations, so they compare only between sites with like neighbours, and to about 0.03 electron. A positive imbalance makes Vzz more positive, but uneven p orbitals, which aren't counted, often outweigh it.", "The gradient at Pt1, Pt2 and Pt3 is what is left of large parts that cancel.", "At La, Zn1, Zn2 and Al, a coarser mesh of k-points may change the gradient by up to a quarter, or by 0.04 × 10²¹ V/m² where it is small.", "We haven't compared a gradient at Pt1, Pt2 and Pt3 with measurement, so the known error doesn't cover it."]}, "run_times": {"this_property": ["r²SCAN single point with electric field gradients (10 atoms, 2,000 k-points): 64 s on 4 vCPUs (AMD EPYC).", "r²SCAN single point with electric field gradients on a coarser k-mesh as a check (10 atoms, 968 k-points): 50 s on 4 vCPUs (Intel Xeon).", "r²SCAN single point (10 atoms, 432 k-points): 43 s on 4 vCPUs (AMD EPYC).", "Together these used 10 vCPU-minutes."]}}